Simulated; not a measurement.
{"formula": "Zr7Rh2Pt2", "space_group": "Imm2", "property": "relaxed structure and formation energy", "method": {"name": "r²SCAN", "program": "dft", "known_error": "On alloys and other crystals with few anions or none in our tests, it missed measured formation enthalpies by 0.05 eV per atom and volumes by 1.5% on average. Its competing phases and elements may have used any of our builds. Put on one zero, their energies agreed within 0.13 meV per atom in nine of ten, but about one magnetic run in fifty ended in another state."}, "notes": ["A learned potential took the relaxation's first steps, and DFT finished it. No distortion of lower symmetry was looked for, except any that an order of spins or orbitals brings, so the crystal may be unstable against one.", "The values with spin–orbit coupling rest on a further run, with no atom moved. All the others leave it out.", "The hull is built from a list of measured and predicted phases of these elements, in the same method. Most of those were relaxed by a learned potential and then loosely by DFT, which in a few left the potential's cell as it was.", "In our tests the cohesive energies of 22 transition metals missed by 0.4 eV per atom on average, and a compound carries its elements' errors in proportion.", "The states at the Fermi level are averaged over about 0.1 eV.", "A label such as Zr1 counts that element's sites, in the structure's order.", "The formation energy is relative to ω-Zr (lower in r²SCAN than its usual form), fcc Rh and fcc Pt.", "Our list of phases has no other structure of this formula, so none was compared."], "values": {"formation_energy_eV_per_atom": -0.695, "energy_above_hull_meV_per_atom": 77, "cohesive_energy_eV_per_atom": 6.34, "band_gap_eV": 0.0, "states_at_fermi_level_per_eV_per_atom": 0.89, "unenhanced_sommerfeld_coefficient_mJ_per_K2_per_mol_of_atoms": 2.1, "density_g_per_cm3": 9.04, "volume_Å3_per_atom": 20.62, "magnetic_order": "none", "formation_energy_with_spin_orbit_eV_per_atom": -0.693, "band_gap_with_spin_orbit_eV": 0.0, "states_at_fermi_level_with_spin_orbit_per_eV_per_atom": 0.89, "dimensions_of_bonding": 3, "is_polar": true, "nearest_neighbours_Å": {"Zr–Rh": 2.59, "Zr–Pt": 2.72}, "neighbours": {"Zr1": "3 Pt (2 at 2.82 and 1 at 3.34 Å, the nearest two 75° apart), 10 Zr (4 at 3.35, 4 at 3.37 and 2 at 3.44 Å) and 2 Rh at 3.41 Å", "Zr2": "2 Rh at 2.75 Å, 3 Pt (1 at 2.78 and 2 at 2.80 Å) and 8 Zr at 3.25 to 3.73 Å", "Zr3": "3 Rh (2 at 2.59 and 1 at 3.01 Å), 1 Pt at 2.90 Å and 10 Zr at 3.25 to 3.47 Å", "Zr4": "2 Pt at 2.72 Å, 2 Rh at 2.77 Å and 10 Zr at 3.35 to 3.73 Å [1 more Rh at 3.68 Å]", "Rh": "8 Zr (7 at 2.59 to 3.01 and 1 at 3.41 Å)", "Pt1": "7 Zr (4 at 2.72, 2 at 2.78 and 1 at 3.34 Å) and 2 Pt at 3.44 Å", "Pt2": "8 Zr (4 at 2.80, 2 at 2.82 and 2 at 2.90 Å)"}, "shortest_distances_of_other_pairs_Å": {"Rh–Rh": 3.44}, "lowest_mixture_of_other_formulas": [{"formula": "Zr4RhPt", "space_group": "I422", "share_of_atoms": 0.545, "formation_energy_eV_per_atom": -0.712, "structure_is_from": "Alexandria"}, {"formula": "Zr2Pt", "space_group": "I4/mcm", "share_of_atoms": 0.273, "formation_energy_eV_per_atom": -0.825, "structure_is_by_analogy": true}, {"formula": "ZrRh", "space_group": "Pnma", "share_of_atoms": 0.182, "formation_energy_eV_per_atom": -0.871, "structure_is_from": "the Materials Project"}], "energy_above_that_mixture_meV_per_atom": 77}, "structure": {"cell": {"a": 3.443, "b": 14.273, "c": 9.228}, "sites": [["Zr", "2a", 0, 0, 0], ["Zr", "4d", 0, 0.1172, 0.3985], ["Zr", "4d", 0, 0.3125, 0.6206], ["Zr", "4d", 0, 0.3742, 0.257], ["Rh", "4d", 0, 0.2336, 0.9229], ["Pt", "2a", 0, 0, 0.6386], ["Pt", "2b", 0, 0.5, 0.7426]], "relaxed_in": "r²SCAN", "before_relaxation": {"source": "a calculated one from the Alexandria database", "space_group": "Imm2", "cell": {"a": 3.433, "b": 14.377, "c": 9.285}, "sites": [["Zr", "2a", 0, 0, 0], ["Zr", "4d", 0, 0.1169, 0.4087], ["Zr", "4d", 0, 0.316, 0.6293], ["Zr", "4d", 0, 0.3711, 0.2612], ["Rh", "4d", 0, 0.2339, 0.9301], ["Pt", "2a", 0, 0, 0.6472], ["Pt", "2b", 0, 0.5, 0.7488]]}}, "notes_on_the_results": {"notes": ["No lower state came from starting with parallel or opposed spins."]}, "run_times": {"relaxation_and_ground_state": ["The learned potential PET-MAD, first guess at the structure, which DFT may not use (11 atoms): 16 s on 4 vCPUs (AMD EPYC).", "r²SCAN single point, 15 runs (11 atoms): from 12 s (144 k-points, light settings) to 81 s (144 k-points, spin-polarised, light settings) on 4 vCPUs, summing to 7.7 min.", "r²SCAN single point, 6 runs: from 17 s (11 atoms, 144 k-points, spin-polarised, light settings) to 55 s (22 atoms, 96 k-points, spin-polarised, light settings) on 16 vCPUs, summing to 3.0 min.", "r²SCAN relaxation (11 atoms, 192 k-points, 6 steps): 21 s on 16 vCPUs (Intel Xeon).", "r²SCAN single point with band energies (11 atoms, 216 k-points, bands at 204 k-points): 25 s on 16 vCPUs (AMD EPYC).", "r²SCAN single point with density of states (11 atoms, 108 k-points, 864-point k-mesh for the density of states): 16 s on 16 vCPUs (Intel Xeon).", "r²SCAN+SOC single point with density of states (11 atoms, 108 k-points, 864-point k-mesh for the density of states): 44 s on 16 vCPUs (AMD EPYC).", "Together these used 1.8 vCPU-hours."]}}